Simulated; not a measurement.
{"formula": "Rb3Cu2Cl7", "space_group": "Ccce", "property": "relaxed structure and formation energy", "method": {"name": "r²SCAN+rVV10", "program": "dft", "known_error": "On compounds with a large volume per atom in our tests, it missed measured formation enthalpies by 0.06 eV per atom and volumes by 1.7% on average. Its competing phases and elements may have used any of our builds. Put on one zero, their energies agreed within 0.13 meV per atom in nine of ten, but about one magnetic run in fifty ended in another state."}, "notes": ["A learned potential took the relaxation's first steps, and DFT finished it. No distortion of lower symmetry was looked for, except any that an order of spins or orbitals brings, so the crystal may be unstable against one.", "The hull is built from a list of measured and predicted phases of these elements, in the same method. Most of those were relaxed by a learned potential and then loosely by DFT, which in a few left the potential's cell as it was.", "In our tests the cohesive energies of 22 transition metals missed by 0.4 eV per atom on average, and a compound carries its elements' errors in proportion.", "A label such as Rb1 counts that element's sites, in the structure's order.", "The formation energy is relative to bcc Rb, fcc Cu and Cl₂ molecules.", "Our list of phases has no other structure of this formula, so none was compared.", "Without a U, the gap in r²SCAN+rVV10 of a compound with moments on an open d shell can be several times too narrow.", "r²SCAN+rVV10 can choose the wrong magnetic order, or give one to a crystal that really has none."], "structure": {"origin_choice": 2, "cell": {"a": 7.052, "b": 24.9, "c": 7.052}, "sites": [["Rb", "4a", 0, 0.25, 0.25], ["Rb", "8f", 0, 0.0703, 0.25], ["Cu", "8f", 0, 0.6543, 0.25], ["Cl", "4b", 0, 0.25, 0.75], ["Cl", "8f", 0, 0.5603, 0.25], ["Cl", "16i", 0.2255, 0.1572, 0.5245]], "relaxed_in": "r²SCAN+rVV10", "before_relaxation": {"source": "a measured one from the Crystallography Open Database", "space_group": "Ccce", "origin_choice": 2, "cell": {"a": 7.216, "b": 24.843, "c": 7.216}, "sites": [["Rb", "4a", 0, 0.25, 0.25], ["Rb", "8f", 0, 0.0704, 0.25], ["Cu", "8f", 0, 0.6542, 0.25], ["Cl", "4b", 0, 0.25, 0.75], ["Cl", "8f", 0, 0.5606, 0.25], ["Cl", "16i", 0.2188, 0.157, 0.5311]]}}, "values": {"formation_energy_eV_per_atom": -1.595, "energy_above_hull_meV_per_atom": 0, "cohesive_energy_eV_per_atom": 3.26, "band_gap_eV": 0.63, "gap_is_direct": false, "least_direct_gap_eV": 0.75, "density_g_per_cm3": 3.39, "volume_Å3_per_atom": 25.8, "magnetic_order": "antiferromagnetic", "kind_of_order_is_decided_in_this_method": true, "net_moment_μB_per_formula_unit": 0.0, "dimensions_of_bonding": 3, "is_polar": false, "nearest_neighbours_Å": {"Cu–Cl": 2.25, "Rb–Cl": 3.25}, "neighbours": {"Rb1": "12 Cl (8 at 3.41 and 4 at 3.53 Å) [RbCl₁₂ cuboctahedron]", "Rb2": "9 Cl (1 at 3.25, 4 at 3.31 and 4 at 3.53 Å)", "Cu": "6 Cl (4 at 2.25 to 2.38 and 2 at 2.74 Å) [CuCl₆ octahedron, uneven bonds]", "Cl1": "2 Cu at 2.38 Å (180° apart) and 4 Rb at 3.53 Å", "Cl2": "1 Cu at 2.34 Å and 5 Rb (1 at 3.25 and 4 at 3.53 Å)", "Cl3": "2 Cu at 2.25 and 2.74 Å (177° apart) and 4 Rb (2 at 3.31 and 2 at 3.41 Å)"}, "lowest_mixture_of_other_formulas": [{"formula": "Rb2CuCl4", "space_group": "Cmce", "share_of_atoms": 0.583, "formation_energy_eV_per_atom": -1.693, "structure_is_from": "the Materials Project"}, {"formula": "RbCuCl3", "space_group": "I4/mcm", "share_of_atoms": 0.417, "formation_energy_eV_per_atom": -1.451, "structure_is_from": "the Materials Project"}], "energy_above_that_mixture_meV_per_atom": -3}, "measured": ["Measured at an unlisted temperature: a = 7.216 Å, b = 24.843 Å and c = 7.216 Å (Crama, Acta Crystallographica B 37, 662, 1981; COD 2106864). The relaxed volume is 4.3% smaller. In the measured cell, the relaxed fractional coordinates put every atom within 0.07 Å of its measured place.", "Measured: volume 26.95 Å³/atom (diffraction)."], "notes_on_the_results": {"notes": ["Through its 6 Cl, Cu shares corners with 5 Cu (Cu–Cl–Cu 177 to 180°). That count leaves out Rb.", "The relaxed crystal is itself among the listed phases, one from the Materials Project, and the Materials Project or the COD lists a sample in its space group.", "The band gap is indirect, from the zone-boundary point k = (0, 1, 0) to a point near k = (0, 1, 0.45). The least direct gap lies at the zone-boundary point k = (0, 1, 0). Here k is in the reciprocal axes of the conventional cell."]}, "run_times": {"relaxation_and_ground_state": ["The learned potential PET-MAD, first guess at the structure, which DFT may not use (24 atoms): 20 s on 4 vCPUs (AMD EPYC).", "r²SCAN+rVV10 single point, 19 runs: from 7 s (24 atoms, 24 k-points, spin-polarised) to 82 s (48 atoms, 30 k-points, spin-polarised, light settings) on 16 vCPUs, summing to 8.6 min.", "r²SCAN+rVV10 relaxation, 2 runs (24 atoms, spin-polarised): 47 s (32 k-points, 4 steps) and 74 s (64 k-points, 6 steps) on 16 vCPUs (AMD EPYC).", "r²SCAN+rVV10 single point with band energies, 3 runs (24 atoms, 64 k-points, spin-polarised): from 55 s (bands at 22 k-points) to 78 s (bands at 62 k-points) on 16 vCPUs (AMD EPYC), summing to 3.4 min.", "Together these used 3.8 vCPU-hours."]}}